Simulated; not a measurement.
{"formula": "MgInCrS4", "space_group": "Imma", "property": "Bader charges", "method": {"name": "r²SCAN, with Bader's analysis of the density", "program": "our DFT code", "known_error": "In our tests on over 100 crystals, our DFT code's and VASP's mean charges of an element differed by 0.01 e in the median, and by about 0.3 e at most, in perchlorates, where our DFT code's match a calculation with all the electrons."}, "notes": ["A Bader charge is not an oxidation state: in a salt it's usually smaller, and in an alloy it also counts how the atoms share the space.", "Our own script averages the atoms' charges, and gives any maximum of the density on a bond between two like atoms of a non-metal or metalloid to those atoms.", "The remaining notes are on the crystal's structure and ground state.", "r²SCAN can choose the wrong magnetic order, or give one to a crystal that really has none."], "caution": "The crystal's structure or ground state is in some doubt; see the notes after the results.", "structure": {"cell": {"a": 7.335, "b": 7.45, "c": 10.584}, "sites": [["Mg", "4e", 0, 0.25, 0.6246], ["In", "4a", 0, 0, 0], ["Cr", "4c", 0.25, 0.25, 0.25], ["S", "8h", 0, 0.0291, 0.2478], ["S", "8i", 0.2428, 0.25, 0.0199]], "relaxed_in": "r²SCAN", "starting_structure": "a calculated one from the Materials Project"}, "values": {"mean_charges_e": {"Mg": 1.68, "In": 1.47, "Cr": 1.46, "S": -1.15}, "mean_basin_volumes_Å3": {"Mg": 6.6, "In": 14.7, "Cr": 10.0, "S": 28.3}}, "ground_state": {"method": "r²SCAN", "program": "our DFT code", "energy_above_hull_meV_per_atom": 24, "magnetic_order": "antiferromagnetic"}, "notes_on_the_results": {"notes": ["The remaining notes are on the crystal's structure and ground state.", "Without a U, the gap in r²SCAN of a compound with moments on an open d shell can be several times too narrow."]}, "run_times": {"this_property": ["Our DFT code, r²SCAN single point with Bader charges (28 atoms, 64 k-points, spin-polarised): 58 s on 16 vCPUs (AMD EPYC)."]}}